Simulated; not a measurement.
{"series": "The ions of IrFₙ(NH2), in the gas", "what_changes": "the number of F ligands, n", "about": "These values are gathered from the members' own records, and the series may have further members that aren't given here. A pair of members is compared in the methods that have both. The methods disagree on it if two put it in opposite orders, each by more than any stated margin, and it's otherwise too close to tell if one is within that margin. Signs are counted likewise. A percentage is null where the mean size is within the margin. Agreement between methods doesn't show that they're right.", "quantities": [{"quantity": "the vertical ionisation energy, in eV", "methods_and_checks": ["Single points in PySCF, in a triple-zeta basis with diffuse functions (quadruple zeta for CCSD(T)), on ωB97X-D3(BJ) structures, with a shared spin–orbit shift and, unless the value is vertical, zero-point energy. A member may never have been made. The check that follows covers only the members that are marked as within it. On 24 measured vertical ionisation energies of transition metals' compounds (d⁰ and d¹⁰ halides and oxides, metallocenes and two carbonyls), ωB97M-V is off by a mean of 0.22 eV (2.3%), which passes the limit of 5% that was set beforehand, as do its trends."], "members": [{"member": "Ir(NH2)", "note": "The lowest state of Ir(NH2)⁺ at the neutral's structure differs from the neutral's by more than one electron's orbital, so a spectrum's first strong band may be another's.", "ωB97M-V": 8.03, "PBE0-D3(BJ)": 7.95, "r²SCAN-D4": 8.05, "B2GP-PLYP-D3(BJ)": 8.06, "CCSD(T)": 8.12}, {"member": "IrF(NH2)", "note": "In the reference determinant of CCSD(T), IrF(NH2)⁺ at the neutral's structure is a mixture of spins (⟨S²⟩ is 2.23, against 2.00 for a pure triplet), which makes CCSD(T) and B2GP-PLYP-D3(BJ) less sure. The quartet of IrF(NH2) lies too close to its doublet to be sure of its spin. Its own record has more doubts.", "ωB97M-V": 9.05, "PBE0-D3(BJ)": 9.0, "r²SCAN-D4": 9.07, "B2GP-PLYP-D3(BJ)": 9.35, "CCSD(T)": 9.15}, {"member": "IrF2(NH2)", "note": "In the reference determinant of B2GP-PLYP-D3(BJ), IrF2(NH2)⁺ at the neutral's structure is a mixture of spins (⟨S²⟩ is 0.92, against 0.75 for a pure doublet), which makes B2GP-PLYP-D3(BJ) less sure.", "ωB97M-V": 9.16, "PBE0-D3(BJ)": 9.05, "r²SCAN-D4": 8.77, "B2GP-PLYP-D3(BJ)": 9.21, "CCSD(T)": 9.13}, {"member": "IrF3(NH2)", "note": "In ωB97M-V, IrF3(NH2)⁺ at the neutral's structure is a mixture of spins (⟨S²⟩ is 2.50, against 2.00 for a pure triplet), and no energy is corrected for that.", "ωB97M-V": 10.48, "PBE0-D3(BJ)": 10.35, "r²SCAN-D4": 10.07, "B2GP-PLYP-D3(BJ)": 10.56, "CCSD(T)": 10.4}], "agreement": {"margin": 0.05, "all methods": {"on_each_member's_sign": {"agree": 4, "disagree": 0}, "on_each_pair's_order": {"agree": 5, "disagree": 1}}, "PBE0-D3(BJ) against ωB97M-V": {"on_each_member's_sign": {"agree": 4, "disagree": 0}, "on_each_pair's_order": {"agree": 5, "disagree": 0, "too_close_to_tell": 1}, "mean_difference": -0.0925, "mean_absolute_difference_as_percent_of_the_mean_size": 1.0, "mean_absolute_difference_in_changes_between_members_as_percent_of_their_mean_size": 3.6}, "r²SCAN-D4 against ωB97M-V": {"on_each_member's_sign": {"agree": 4, "disagree": 0}, "on_each_pair's_order": {"agree": 5, "disagree": 1}, "mean_difference": -0.19, "mean_absolute_difference_as_percent_of_the_mean_size": 2.3, "mean_absolute_difference_in_changes_between_members_as_percent_of_their_mean_size": 22.8}, "B2GP-PLYP-D3(BJ) against ωB97M-V": {"on_each_member's_sign": {"agree": 4, "disagree": 0}, "on_each_pair's_order": {"agree": 5, "disagree": 1}, "mean_difference": 0.115, "mean_absolute_difference_as_percent_of_the_mean_size": 1.3, "mean_absolute_difference_in_changes_between_members_as_percent_of_their_mean_size": 11.3}, "CCSD(T) against ωB97M-V": {"on_each_member's_sign": {"agree": 4, "disagree": 0}, "on_each_pair's_order": {"agree": 5, "disagree": 0, "too_close_to_tell": 1}, "mean_difference": 0.02, "mean_absolute_difference_as_percent_of_the_mean_size": 0.8, "mean_absolute_difference_in_changes_between_members_as_percent_of_their_mean_size": 8.8}}}, {"quantity": "the adiabatic ionisation energy, in eV", "methods_and_checks": ["Single points in PySCF, in a triple-zeta basis with diffuse functions (quadruple zeta for CCSD(T)), on ωB97X-D3(BJ) structures, with a shared spin–orbit shift and, unless the value is vertical, zero-point energy. A member may never have been made. Each ion has the lowest form that any start reached. Other isomers weren't searched for, and may lie lower. The check that follows covers only the members that are marked as within it. On 23 measured adiabatic ionisation energies of transition metals' compounds (small oxides, carbonyls, Cp compounds and three monofluorides), ωB97M-V is off by a mean of 0.22 eV (2.9%), which passes the limit of 5% that was set beforehand, as do its trends."], "members": [{"member": "Ir(NH2)", "ωB97M-V": 8.05, "PBE0-D3(BJ)": 7.97, "r²SCAN-D4": 8.06, "B2GP-PLYP-D3(BJ)": 8.08, "CCSD(T)": 8.13}, {"member": "IrF(NH2)", "note": "The quartet of IrF(NH2) lies too close to its doublet to be sure of its spin. In the reference determinant of B2GP-PLYP-D3(BJ), IrF(NH2) is a mixture of spins (⟨S²⟩ is 1.01, against 0.75 for a pure doublet), which makes B2GP-PLYP-D3(BJ) less sure. Its own record has more doubts.", "ωB97M-V": 9.04, "PBE0-D3(BJ)": 8.98, "r²SCAN-D4": 9.06, "B2GP-PLYP-D3(BJ)": 9.3, "CCSD(T)": 9.15}, {"member": "IrF2(NH2)", "note": "In the reference determinant of B2GP-PLYP-D3(BJ), IrF2(NH2)⁺ is a mixture of spins (⟨S²⟩ is 0.95, against 0.75 for a pure doublet), which makes B2GP-PLYP-D3(BJ) less sure.", "ωB97M-V": 9.03, "PBE0-D3(BJ)": 8.9, "r²SCAN-D4": 8.66, "B2GP-PLYP-D3(BJ)": 9.13, "CCSD(T)": 9.03}, {"member": "IrF3(NH2)", "note": "The methods disagree on the spin of IrF3(NH2)⁺: the singlet is lower in B2GP-PLYP-D3(BJ), by up to 0.25 eV. The relaxed IrF3(NH2)⁺ is taken as the triplet in every method. In ωB97M-V, IrF3(NH2)⁺ is a mixture of spins (⟨S²⟩ is 2.49, against 2.00 for a pure triplet), and no energy is corrected for that.", "ωB97M-V": 10.34, "PBE0-D3(BJ)": 10.21, "r²SCAN-D4": 9.98, "B2GP-PLYP-D3(BJ)": 10.44, "CCSD(T)": 10.28}], "agreement": {"margin": 0.05, "all methods": {"on_each_member's_sign": {"agree": 4, "disagree": 0}, "on_each_pair's_order": {"agree": 5, "disagree": 0, "too_close_to_tell": 1}}, "PBE0-D3(BJ) against ωB97M-V": {"on_each_member's_sign": {"agree": 4, "disagree": 0}, "on_each_pair's_order": {"agree": 5, "disagree": 0, "too_close_to_tell": 1}, "mean_difference": -0.1, "mean_absolute_difference_as_percent_of_the_mean_size": 1.1, "mean_absolute_difference_in_changes_between_members_as_percent_of_their_mean_size": 3.8}, "r²SCAN-D4 against ωB97M-V": {"on_each_member's_sign": {"agree": 4, "disagree": 0}, "on_each_pair's_order": {"agree": 5, "disagree": 0, "too_close_to_tell": 1}, "mean_difference": -0.175, "mean_absolute_difference_as_percent_of_the_mean_size": 2.1, "mean_absolute_difference_in_changes_between_members_as_percent_of_their_mean_size": 22.4}, "B2GP-PLYP-D3(BJ) against ωB97M-V": {"on_each_member's_sign": {"agree": 4, "disagree": 0}, "on_each_pair's_order": {"agree": 5, "disagree": 0, "too_close_to_tell": 1}, "mean_difference": 0.123, "mean_absolute_difference_as_percent_of_the_mean_size": 1.3, "mean_absolute_difference_in_changes_between_members_as_percent_of_their_mean_size": 10.0}, "CCSD(T) against ωB97M-V": {"on_each_member's_sign": {"agree": 4, "disagree": 0}, "on_each_pair's_order": {"agree": 5, "disagree": 0, "too_close_to_tell": 1}, "mean_difference": 0.0325, "mean_absolute_difference_as_percent_of_the_mean_size": 0.7, "mean_absolute_difference_in_changes_between_members_as_percent_of_their_mean_size": 8.6}}}, {"quantity": "the adiabatic electron affinity, in eV", "methods_and_checks": ["Single points in PySCF, in a triple-zeta basis with diffuse functions (quadruple zeta for CCSD(T)), on ωB97X-D3(BJ) structures, with a shared spin–orbit shift and, unless the value is vertical, zero-point energy. A member may never have been made. Each ion has the lowest form that any start reached. Other isomers weren't searched for, and may lie lower. The check that follows covers only the members that are marked as within it. On 36 measured adiabatic electron affinities of transition metals' compounds (mostly oxides and carbonyls, with only two halides), ωB97M-V is off by a mean of 0.20 eV (9.8%), which passes the limit of 12% that was set beforehand, as do its trends."], "members": [{"member": "Ir(NH2)", "note": "In the reference determinant of B2GP-PLYP-D3(BJ), Ir(NH2)⁻ is a mixture of spins (⟨S²⟩ is 1.00, against 0.75 for a pure doublet), which makes B2GP-PLYP-D3(BJ) less sure.", "ωB97M-V": 0.89, "PBE0-D3(BJ)": 0.92, "r²SCAN-D4": 0.95, "B2GP-PLYP-D3(BJ)": 0.91, "CCSD(T)": 1.1}, {"member": "IrF(NH2)", "note": "The quartet of IrF(NH2) lies too close to its doublet to be sure of its spin. In the reference determinant of B2GP-PLYP-D3(BJ), IrF(NH2) is a mixture of spins (⟨S²⟩ is 1.01, against 0.75 for a pure doublet), which makes B2GP-PLYP-D3(BJ) less sure.", "ωB97M-V": 1.9, "PBE0-D3(BJ)": 1.83, "r²SCAN-D4": 1.76, "B2GP-PLYP-D3(BJ)": 1.93, "CCSD(T)": 1.92}, {"member": "IrF2(NH2)", "ωB97M-V": 2.12, "PBE0-D3(BJ)": 1.91, "r²SCAN-D4": 1.85, "B2GP-PLYP-D3(BJ)": 1.94, "CCSD(T)": 2.03}, {"member": "IrF3(NH2)", "ωB97M-V": 3.46, "PBE0-D3(BJ)": 3.17, "r²SCAN-D4": 2.92, "B2GP-PLYP-D3(BJ)": 3.36, "CCSD(T)": 3.43}], "agreement": {"margin": 0.05, "all methods": {"on_each_member's_sign": {"agree": 4, "disagree": 0}, "on_each_pair's_order": {"agree": 5, "disagree": 0, "too_close_to_tell": 1}}, "PBE0-D3(BJ) against ωB97M-V": {"on_each_member's_sign": {"agree": 4, "disagree": 0}, "on_each_pair's_order": {"agree": 6, "disagree": 0}, "mean_difference": -0.135, "mean_absolute_difference_as_percent_of_the_mean_size": 7.2, "mean_absolute_difference_in_changes_between_members_as_percent_of_their_mean_size": 13.9}, "r²SCAN-D4 against ωB97M-V": {"on_each_member's_sign": {"agree": 4, "disagree": 0}, "on_each_pair's_order": {"agree": 6, "disagree": 0}, "mean_difference": -0.223, "mean_absolute_difference_as_percent_of_the_mean_size": 12.1, "mean_absolute_difference_in_changes_between_members_as_percent_of_their_mean_size": 24.3}, "B2GP-PLYP-D3(BJ) against ωB97M-V": {"on_each_member's_sign": {"agree": 4, "disagree": 0}, "on_each_pair's_order": {"agree": 5, "disagree": 0, "too_close_to_tell": 1}, "mean_difference": -0.0575, "mean_absolute_difference_as_percent_of_the_mean_size": 3.9, "mean_absolute_difference_in_changes_between_members_as_percent_of_their_mean_size": 9.5}, "CCSD(T) against ωB97M-V": {"on_each_member's_sign": {"agree": 4, "disagree": 0}, "on_each_pair's_order": {"agree": 6, "disagree": 0}, "mean_difference": 0.0275, "mean_absolute_difference_as_percent_of_the_mean_size": 4.2, "mean_absolute_difference_in_changes_between_members_as_percent_of_their_mean_size": 12.0}}}, {"quantity": "the peak of the total cross section for ionisation by electrons, in Å²", "methods_and_checks": ["The binary-encounter-Bethe (BEB) model, on PySCF's Hartree–Fock orbitals with its threshold moved to DFT's ionisation energy, or on G₀W₀'s levels from ωB97X-D3(BJ). Both have core potentials beyond Ne. On 1 measured peak cross section of a transition metal's compound, BEB on Hartree–Fock's levels is off by 0.30 Å² (2.0%), but that is too few to judge."], "members": [{"member": "Ir(NH2)", "BEB on Hartree–Fock's levels": 9.2, "BEB on G₀W₀'s levels": 11.2}, {"member": "IrF(NH2)", "note": "The quartet of IrF(NH2) lies too close to its doublet to be sure of its spin. In the reference determinant of B2GP-PLYP-D3(BJ), IrF(NH2) is a mixture of spins (⟨S²⟩ is 1.01, against 0.75 for a pure doublet), which makes B2GP-PLYP-D3(BJ) less sure.", "BEB on Hartree–Fock's levels": 8.76, "BEB on G₀W₀'s levels": 10.7}, {"member": "IrF2(NH2)", "BEB on Hartree–Fock's levels": 9.55, "BEB on G₀W₀'s levels": 11.6}, {"member": "IrF3(NH2)", "BEB on Hartree–Fock's levels": 9.45, "BEB on G₀W₀'s levels": 11.6}], "agreement": {"BEB on G₀W₀'s levels against BEB on Hartree–Fock's levels": {"on_each_member's_sign": {"agree": 4, "disagree": 0}, "on_each_pair's_order": {"agree": 5, "disagree": 0, "too_close_to_tell": 1}, "mean_difference": 2.03, "mean_absolute_difference_as_percent_of_the_mean_size": 22.0, "mean_absolute_difference_in_changes_between_members_as_percent_of_their_mean_size": 26.0}}}, {"quantity": "the mean static electronic polarisability, in Å³", "methods_and_checks": ["ωB97M-V without its VV10 term, in PySCF, with all electrons in x2c-TZVPPall and diffuse functions. The polarisability is the electronic part alone, from the dipole in small static fields. The check that follows covers only the members that are marked as within it. On 16 measured polarisabilities (of hydrides, halides, three metallocenes and OsO4), ωB97M-V is off by a mean of 0.31 Å³ (3.6%), which passes the limit of 6% that was set beforehand, as do its trends."], "members": [{"member": "Ir(NH2)", "ωB97M-V": 8.54}, {"member": "IrF(NH2)", "note": "The quartet of IrF(NH2) lies too close to its doublet to be sure of its spin. In the reference determinant of B2GP-PLYP-D3(BJ), IrF(NH2) is a mixture of spins (⟨S²⟩ is 1.01, against 0.75 for a pure doublet), which makes B2GP-PLYP-D3(BJ) less sure.", "ωB97M-V": 7.48}, {"member": "IrF2(NH2)", "ωB97M-V": 7.08}, {"member": "IrF3(NH2)", "ωB97M-V": 8.18}]}]}